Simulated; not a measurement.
{"formula": "Y2IrIn", "space_group": "P4/mmm", "property": "Bader charges", "method": {"name": "r²SCAN, with Bader's analysis of the density", "program": "our DFT code", "known_error": "In our tests on over 100 crystals, our DFT code's and VASP's mean charges of an element differed by 0.01 e in the median, and by about 0.3 e at most, in perchlorates, where our DFT code's match a calculation with all the electrons."}, "notes": ["A Bader charge is not an oxidation state: in a salt it's usually smaller, and in an alloy it also counts how the atoms share the space.", "Our own script averages the atoms' charges, and gives any maximum of the density on a bond between two like atoms of a non-metal or metalloid to those atoms.", "Electrons between the atoms, as in an electride, count as an atom's unless the density has a maximum there.", "The values leave out spin–orbit coupling."], "structure": {"cell": {"a": 3.427, "c": 7.992}, "sites": [["Y", "2g", 0, 0, 0.211], ["Ir", "1c", 0.5, 0.5, 0], ["In", "1d", 0.5, 0.5, 0.5]], "relaxed_in": "r²SCAN", "starting_structure": "a calculated one from the Alexandria database"}, "values": {"mean_charges_e": {"Y": 1.59, "Ir": -2.06, "In": -1.13}, "mean_basin_volumes_Å3": {"Y": 15.9, "Ir": 28.8, "In": 33.3}}, "ground_state": {"method": "r²SCAN", "program": "our DFT code", "energy_above_hull_meV_per_atom": 43, "magnetic_order": "none"}, "run_times": {"this_property": ["Our DFT code, r²SCAN single point with Bader charges (4 atoms, 2,250 k-points): 18 s on 4 vCPUs (AMD EPYC)."]}}